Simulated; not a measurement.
{"formula": "Cs3Ba2US6", "space_group": "C2/m", "property": "relaxed structure and formation energy", "method": {"name": "r²SCAN+rVV10", "program": "dft", "known_error": "On compounds of Pa to Cm in our tests, with or without rVV10, it missed over 50 measured formation enthalpies by 0.07 to 0.08 eV per atom and 147 volumes by 2.2% on average. Its competing phases and elements may have used any of our builds. Put on one zero, their energies agreed within 0.13 meV per atom in nine of ten, but about one magnetic run in fifty ended in another state."}, "notes": ["A learned potential took the relaxation's first steps, and DFT finished it. No distortion of lower symmetry was looked for, except any that an order of spins or orbitals brings, so the crystal may be unstable against one.", "The values with spin–orbit coupling rest on a further run, with no atom moved and the spins started along c. All the others leave it out. With Pa to Cm we haven't tested the coupling's effect on the formation energy against measurement, and it can differ much between functionals and between programs.", "The hull is built from a list of measured and predicted phases of these elements, in the same method. Most of those were relaxed by a learned potential and then loosely by DFT, which in a few left the potential's cell as it was.", "In our tests the cohesive energies of Th to Cm missed by up to 1 eV per atom.", "A label such as Cs1 counts that element's sites, in the structure's order.", "The formation energy is relative to bcc Cs, bcc Ba, α-U and orthorhombic S₈.", "Our list of phases has no other structure of this formula, so none was compared.", "A partly filled 5f shell has several states in r²SCAN, and a calculation can end in one that is up to 0.1 eV per atom above the lowest, with another gap and another ranking of the magnetic orders.", "The moments on uranium are the spins alone, without the orbital moment, which opposes the spin and is usually as large or larger. The real moments on uranium, and their order, may be quite different, or they may vanish.", "Uranium has no stable isotope, so this crystal is radioactive.", "With spin–orbit coupling a gap in r²SCAN+rVV10 is usually too narrow, so it needn't be nearer the real one than the gap without.", "r²SCAN+rVV10 can choose the wrong magnetic order, or give one to a crystal that really has none."], "caution": "Some of these results are doubtful; see the notes after them.", "values": {"formation_energy_eV_per_atom": -1.926, "energy_above_hull_meV_per_atom": 0, "cohesive_energy_eV_per_atom": 4.53, "band_gap_eV": 1.43, "gap_is_direct": true, "least_direct_gap_eV": 1.43, "density_g_per_cm3": 4.55, "volume_Å3_per_atom": 33.55, "magnetic_order": "ferromagnetic", "kind_of_order_is_decided_in_this_method": false, "net_moment_μB_per_formula_unit": 1.0, "formation_energy_with_spin_orbit_eV_per_atom": -1.935, "band_gap_with_spin_orbit_eV": 1.21, "dimensions_of_bonding": 3, "is_polar": false, "nearest_neighbours_Å": {"U–S": 2.66, "Ba–S": 3.14, "Cs–S": 3.43}, "neighbours": {"Cs1": "6 S (4 at 3.43 and 2 at 3.80 Å)", "Cs2": "6 S (2 at 3.44, 2 at 3.48 and 2 at 3.74 Å)", "Ba": "6 S (4 at 3.14 and 2 at 3.15 Å) [BaS₆ octahedron, angles 73 to 99°]", "U": "6 S (4 at 2.66 and 2 at 2.67 Å) [US₆ octahedron]", "S1": "1 U at 2.67 Å, 2 Ba at 3.15 Å and 3 Cs (2 at 3.48 and 1 at 3.80 Å)", "S2": "1 U at 2.66 Å, 2 Ba at 3.14 Å and 3 Cs (1 at 3.43, 1 at 3.44 and 1 at 3.74 Å)"}, "lowest_mixture_of_other_formulas": [{"formula": "Cs3US4", "space_group": "P2/c", "share_of_atoms": 0.667, "formation_energy_eV_per_atom": -1.606, "structure_is_by_analogy": true}, {"formula": "BaS", "space_group": "Fm-3m", "share_of_atoms": 0.333, "formation_energy_eV_per_atom": -2.448, "structure_is_from": "the Materials Project"}], "energy_above_that_mixture_meV_per_atom": -40}, "structure": {"cell": {"a": 7.682, "b": 13.239, "c": 8.315, "beta": 107.78}, "sites": [["Cs", "2a", 0, 0, 0], ["Cs", "4g", 0, 0.3244, 0], ["Ba", "4h", 0, 0.1657, 0.5], ["U", "2d", 0, 0.5, 0.5], ["S", "4i", 0.281, 0, 0.6944], ["S", "8j", 0.2062, 0.3569, 0.6897]], "relaxed_in": "r²SCAN+rVV10", "before_relaxation": {"source": "a calculated one from the Alexandria database", "space_group": "C2/m", "cell": {"a": 7.774, "b": 13.429, "c": 8.422, "beta": 107.93}, "sites": [["Cs", "2a", 0, 0, 0], ["Cs", "4g", 0, 0.3294, 0], ["Ba", "4h", 0, 0.1663, 0.5], ["U", "2d", 0, 0.5, 0.5], ["S", "4i", 0.281, 0, 0.6904], ["S", "8j", 0.2049, 0.358, 0.6886]]}}, "notes_on_the_results": {"notes": ["Another state ties with parallel spins, which are shown by convention.", "Through its 6 S, Ba shares edges with 3 Ba and 3 U. Through its 6 S, U shares edges with 6 Ba. That count leaves out Cs.", "The relaxed crystal is itself among the listed phases, one from Alexandria.", "The magnetic order is undecided, since the lowest states are too close to rank with confidence. The spins lie 7.7 Å or more apart and hardly couple, so they would be paramagnetic at all but the lowest temperatures.", "The gap depends on the order: in r²SCAN+rVV10 and on the same k-points, another state, with opposed spins and no net moment, has a gap that is 0.05 eV wider.", "The band gap is direct, at the zone-boundary point k = (0, 0, 0.5). Both edges of the gap belong to the majority spin. The valence bands are as high at Γ, to within 0.01 eV. r²SCAN puts the filled 5f levels of uranium too high and the empty ones too low, so the real gap may be much wider than r²SCAN's. Here k is in the reciprocal axes of the conventional cell."]}, "run_times": {"relaxation_and_ground_state": ["The learned potential PET-OMat, first guess at the structure, which DFT may not use (12 atoms): 9 s on 4 vCPUs (Intel Xeon).", "r²SCAN+rVV10 single point, 5 runs (12 atoms): from 12 s (3×3×3 k-mesh, light settings) to 26 s (3×3×3 k-mesh, spin-polarised) on 4 vCPUs (Intel Xeon), summing to 1.7 min.", "r²SCAN+rVV10 single point, 9 runs (spin-polarised): from 9 s (24 atoms, 18 k-points, light settings) to 18 s (24 atoms, 50 k-points) on 16 vCPUs, summing to 1.9 min.", "r²SCAN+rVV10 relaxation (12 atoms, 3×3×3 k-mesh, spin-polarised, 6 steps): 66 s on 16 vCPUs (AMD EPYC).", "r²SCAN+rVV10 single point with band energies, 3 runs (12 atoms, spin-polarised): from 8 s (3×3×3 k-mesh, bands at 12 k-points) to 45 s (100 k-points, bands at 41 k-points) on 16 vCPUs, summing to 72 s.", "r²SCAN+rVV10+SOC single point with band energies, 2 runs (12 atoms, 3×3×3 k-mesh): 15 s (bands at 12 k-points) and 25 s (with a search for the band edges over many further k-points) on 16 vCPUs (AMD EPYC).", "Together these used 85 vCPU-minutes."]}}